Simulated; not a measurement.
{"formula": "Nb4ZnGeC2", "space_group": "P-6m2", "property": "plasma frequency and Fermi velocity", "method": {"name": "r²SCAN", "program": "The DFT code and BoltzTraP2 26.3.1", "known_error": "In our tests on 28 metals, its plasma frequencies missed the measured ones by 13% in the median and were mostly too high, most of all in the magnets Fe and FeSn, at 1.7 and 2.6 times the measured."}, "notes": ["BoltzTraP2 interpolated the bands from 132 irreducible k-points. The sums over the Fermi surface are at 300 K, without spin–orbit coupling. The plasma frequency is Drude's, unscreened. All electrons are taken to have one mean free path λ, which isn't calculated. Correlations that make electrons heavier are left out."], "structure": {"cell": {"a": 3.203, "c": 13.024}, "sites": [["Nb", "2g", 0, 0, 0.3477], ["Nb", "2h", "1/3", "2/3", 0.1666], ["Zn", "1a", 0, 0, 0], ["Ge", "1d", "1/3", "2/3", 0.5], ["C", "2i", "2/3", "1/3", 0.2544]], "relaxed_in": "r²SCAN", "starting_structure": "a calculated one from the Open Quantum Materials Database"}, "values": {"plasma_frequency_eV": 2.79, "rms_fermi_velocity_1e5_m_per_s": 3.0, "resistivity_times_mean_free_path_1e-16_ohm_m2": 21.6, "lowest_plasma_frequency_eV": 2.3, "highest_plasma_frequency_eV": 3.01, "resistivity_times_mean_free_path_along_best_axis_1e-16_ohm_m2": 19.6, "resistivity_times_mean_free_path_along_worst_axis_1e-16_ohm_m2": 26.8}, "ground_state": {"method": "r²SCAN", "program": "dft", "energy_above_hull_meV_per_atom": 82, "magnetic_order": "none"}, "notes_on_the_results": {"notes": ["The plasma frequency is 3.01 eV in the ab plane and 2.30 along c, with a root mean square of 2.79.", "The resistivity times λ is 19.6 × 10⁻¹⁶ Ω m² in the ab plane and 26.8 along c, with a harmonic mean of 21.6."]}, "run_times": {"this_property": ["r²SCAN single point with band energies, 2 runs (8 atoms, 432 k-points): 37 s (bands at 81 k-points) and 52 s (bands at 132 k-points) on 4 vCPUs (AMD EPYC).", "r²SCAN single point with band energies (8 atoms, 432 k-points, bands at 320 k-points): 15 s on 16 vCPUs (Intel Xeon).", "BoltzTraP2, band interpolation and Boltzmann transport, 2 runs (8 atoms, 6 bands): 5 s (132 irreducible k-points) and 6 s (81 irreducible k-points) on 4 vCPUs (AMD EPYC).", "Together these used 11 vCPU-minutes."]}}